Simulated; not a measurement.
{"property": "adsorption energy", "adsorbate": "BCl3", "adsorbate_name": "boron trichloride", "adsorbate_formula": "BCl3", "surface": "α-cristobalite SiO₂(101) with 4.9 single silanols per nm²", "series": ["Adsorption of chlorinating gases on α-cristobalite SiO₂(101) with 4.9 single silanols per nm², changing the gas", "Adsorption of compounds of B on α-cristobalite SiO₂(101) with 4.9 single silanols per nm², changing the ligands", "Adsorption of the compounds MCl3 on α-cristobalite SiO₂(101) with 4.9 single silanols per nm², changing the central atom M", "Adsorption of BCl3 on hydroxylated crystalline oxides, changing the oxide", "Adsorption of BCl3 on hydroxylated SiO₂, changing its form and face", "Adsorption of BCl3 on the metals, nitrides and oxides that meet in selective deposition, changing the surface", "Adsorption of BCl3 on α-cristobalite SiO₂(101), changing how the surface is ended"], "definition": "The energy of the slab with one adsorbate, less those of the relaxed clean slab and the free adsorbate, so that a negative one means binding. It has no zero-point, thermal or spin–orbit term.", "method": "Plane-wave PAW DFT, with a dipole correction and Gaussian smearing of 0.01 eV, extrapolated to none. r²SCAN+rVV10 relaxed the slabs at a cutoff of 570 eV with the Γ point. rev-vdW-DF2, RPBE-D3, HSE06-D3 and ωB97M-V are self-consistent single points on those structures, at 510 eV (570 for ωB97M-V). D3 is the dftd3 library's, with zero damping for RPBE and Becke–Johnson damping for HSE06. The free adsorbate is in a box, at Γ. The DFT code's cutoffs are the middle of a smooth edge, and its single points have its search for lower electronic states. The slab's runs have no spin, and that with the adsorbate was tested for a magnetic state.", "slab": "The slab was cut from the bulk crystal, with two sheets of tetrahedra. Its lowest layers are held at the bulk's places, and their cut bonds are capped with H. Its top was annealed with the learned potential PET-MAD-S 1.6, and r²SCAN+rVV10 then chose among several forms. Its cell has 64 O, 32 Si and 16 H, and one adsorbate on one side, which is 0.61 per nm².", "search": "The learned potential PET-MAD with D3 and another learned potential proposed poses from 208 starts and 48 further moves. DFT took a few steps in 10 trials, and went on to relax 3. The search was for the whole molecule, and didn't look for its reactions, whose products may lie much lower. Starts were put in contact, so a barrier may lie between the gas and a structure here.", "known_errors": "Against 14 measured energies of small molecules on hydroxylated silica, r²SCAN+rVV10 failed our check. It missed them by 0.51 eV on average (95% of their mean), mostly binding too strongly, and changes between like cases by 0.30 eV (326%). The other methods' errors in the energies were 83% in rev-vdW-DF2, 78% in RPBE-D3, 101% in HSE06-D3 and 93% in ωB97M-V. All but one of those cases set a powder against the best site of a small patch of glass, which has deep hollows and strained Si. They leave out additions across a Si–O bond, by a rule made after the first results. On quartz, the one crystal, r²SCAN+rVV10's error was 5%. None of those adsorbates had B or Cl. In 76 adsorptions of molecules on silicon and, less often, its oxide and nitride, mostly weak ones, the mean differences from our values corrected to CCSD(T) were 8% (0.05 eV) for r²SCAN+rVV10, 10% for rev-vdW-DF2, 12% for ωB97M-V, 15% for RPBE-D3 and 17% for HSE06-D3. In 70 random cases, two searches that were at least as thorough as this one differed by over 0.05 eV in five (by up to 1.2 eV, or about 50%), and in a sixth only one of them found a minimum with the molecule whole. So a lower structure is missed in a few per cent or more. In 25 cases, 1.3 to 2 times the area moved the energy by 0.02 eV on average (1%), and 0.19 at most. In 27 cases on nine crystalline faces, a slab half as thick again moved it by 0.01 eV on average (1%) and 0.08 at most, but on rutile TiO₂(110) the thickness moved it by up to 0.3 eV (12%).", "adsorption_energy_eV": {"r²SCAN+rVV10": -0.68, "rev-vdW-DF2": -0.58, "RPBE-D3": -0.4, "HSE06-D3": -0.74, "ωB97M-V": -0.71}, "agreement": "The 5 functionals agree on the sign. They span 0.34 eV, or 50% of r²SCAN+rVV10's value.", "log10_of_the_desorption_rate_per_s": {"about": "Only an estimate, which takes the binding energy for the barrier. Its prefactor of 1e16 per second is assumed, and could be off by two or three powers of ten. Each 0.1 eV of error in the energy is about another, and r²SCAN+rVV10 mostly binds too strongly, so the true rate is probably higher, and may lie outside the range. A reaction may come first.", "150 °C": {"r²SCAN+rVV10": 8, "range_over_the_functionals": [7, 11]}, "300 °C": {"r²SCAN+rVV10": 10, "range_over_the_functionals": [9, 12]}}, "in_r²SCAN+rVV10": {"geometry": {"about": "A bond here is a distance within 0.4 Å of the sum of two covalent radii, or 0.3 Å with H.", "binding": "Its B is bonded to 1 O of the surface. It accepts 1 hydrogen bond.", "bonds_to_the_surface": {"adsorbate B (which had bonds to 3 Cl) to surface O (which had bonds to 1 H and 1 Si)": {"ang": [1.57], "bond_index_ICOBI": [0.63]}}, "hydrogen_bonds_ang": [{"surface O–H···Cl": 2.21}], "height_of_its_lowest_Cl_over_the_outermost_O_ang": 1.36, "its_most_changed_bonds_free_and_adsorbed_ang": {"B–Cl": [[1.739, 1.849], [1.739, 1.834], [1.739, 1.807]]}, "angles_free_and_adsorbed_deg": {"at its bonded B": [[120.0, 120.0, 120.0], [112.1, 112.9, 113.9]]}, "largest_move_in_the_slab_but_for_H_ang": {"O": 0.35}, "shortest_distance_to_its_periodic_images_ang": 9.99}, "parts_of_the_energy_eV": {"straining_the_slab": 0.41, "straining_the_adsorbate": 1.07, "joining_the_two_in_those_shapes": -2.16}, "rVV10's_term_within_the_whole_eV": -0.25, "bader_charges_e": {"net_on_the_adsorbate's_atoms": 0.0, "at_its_closest_bonds_before_and_after": {"adsorbate B (which had bonds to 3 Cl)": [2.12, 2.16], "surface O (which had bonds to 1 H and 1 Si)": [-1.45, -1.52]}}, "dipole_of_the_free_adsorbate_debye": 0.0, "shift_of_the_vacuum_level_on_adsorption_eV": 0.55, "vibrations": {"about": "Harmonic and unscaled. The slab is fixed but for atoms bonded to the adsorbate (unless 6.5 or more times as heavy as their partner), so some modes are partly the slab's. The zero-point change is with all of it fixed. The adsorbed list has only modes with over 12% of their kinetic energy on the adsorbate. Modes against the surface are rough, and those under 100 cm⁻¹ aren't listed.", "free_per_cm": [956, 953, 471, 455, 254, 254], "adsorbed_per_cm": [802, 773, 737, 616, 376, 368, 269, 231, 170, 139, 107], "change_of_zero_point_energy_on_adsorption_eV": 0.03}, "other_relaxed_structures": [{"binding": "Its B is bonded to 1 O of the surface. It accepts 1 hydrogen bond.", "closest_bonds": ["adsorbate B (which had bonds to 3 Cl) to surface O (which had bonds to 1 H and 1 Si), 1.59 Å"], "energy_from_the_same_zero_eV": -0.58}, {"binding": "No atom of it is within bonding distance of the surface. It accepts 1 hydrogen bond.", "energy_from_the_same_zero_eV": -0.41}], "structure": {"about": "In Å, from the slab's nearest atom, with z along the outward normal.", "cell_ang": [[12.857, 0.0, 0.0], [-2.052, 12.692, 0.0], [0.0, 0.0, 29.0]], "adsorbate": ["B -0.25 0.39 1.50", "Cl -0.74 2.16 1.46", "Cl -1.62 -0.72 2.06", "Cl 1.29 0.08 2.39"], "nearest_atoms_of_the_slab": ["O 0.00 0.00 0.00", "H 0.08 -0.98 -0.11", "H -3.08 -0.27 0.47", "H -3.20 2.91 0.56", "Si 0.22 0.95 -1.40", "O -3.58 0.10 -0.28", "O -1.13 1.76 -1.68", "O 1.48 1.91 -1.26", "O -3.83 3.52 0.17", "O 0.31 -2.90 -0.34", "H 1.15 -3.03 0.14"]}}, "orbital_levels_from_the_vacuum_eV": {"about": "A thin slab's edges differ from a thick crystal's, and may be those of either face. An empty level within 1.2 eV of the vacuum is left out.", "r²SCAN+rVV10": {"clean_slab_over_the_whole_zone": {"highest_filled": -8.31, "lowest_empty": -1.59}, "free_adsorbate": {"highest_filled": -8.0, "lowest_empty": -2.4}, "with_the_adsorbate_on_the_mesh": {"highest_filled": -7.69, "lowest_empty": -2.05, "shares_of_those_on_the_adsorbate": [0.96, 0.02]}}, "HSE06": {"clean_slab_over_the_whole_zone": {"highest_filled": -9.17, "lowest_empty": -1.4}, "free_adsorbate": {"highest_filled": -8.71, "lowest_empty": -2.19}, "with_the_adsorbate_on_the_mesh": {"highest_filled": -8.35, "lowest_empty": -1.82, "shares_of_those_on_the_adsorbate": [0.96, 0.04]}}}, "runs_below": "They are those on the slab with its adsorbate, and any that ran out of memory. The references' had like inputs, and are left out with their warnings. The first steps were stopped after six on purpose, which the DFT code can call a failure.", "run_times": ["relaxations with a learned potential, and not DFT (116 atoms): 29 s on one shared H100.", "search for poses with the learned potential PET-MAD-S 1.6.0 and D3 (116 atoms): 1,362 s on 16 vCPUs (AMD EPYC).", "r²SCAN+rVV10 first steps from several poses in the DFT code, 3 runs (116 atoms): 206 to 362 s each on 8 vCPUs (AMD EPYC).", "r²SCAN+rVV10 relaxation, 2 runs (116 atoms): 52 to 182 s each on 8 vCPUs (AMD EPYC).", "r²SCAN+rVV10 forces at displaced structures, for vibrations, in the DFT code (116 atoms): 1,140 s on 8 vCPUs (Intel Xeon).", "r²SCAN+rVV10 single point, 2 runs (116 atoms): 127 to 266 s each on 8 vCPUs (AMD EPYC).", "run in the DFT code that needed more memory: 122 s on 8 vCPUs (AMD EPYC).", "r²SCAN+rVV10 single point (116 atoms): 46 s on 16 vCPUs (AMD EPYC).", "rev-vdW-DF2 and RPBE single points (116 atoms): 45 s on 8 vCPUs (AMD EPYC).", "HSE06 single point (116 atoms): 12 s on one H200.", "ωB97M-V single point (116 atoms): 18 s on one H200."]}